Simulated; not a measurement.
{"formula": "Li3VO4·8H2O", "space_group": "Pc", "property": "band gap", "method": {"name": "HSE06, without phonons or spin–orbit coupling, but for the values that name the coupling", "program": "dft", "known_error": "In our tests on crystals of molecules or rare-gas atoms, HSE06's gap was 2 to 4.6 eV narrower than our G₀W₀'s and 3.8 narrower than one measured band gap, though 0.3 above one edge of absorption."}, "notes": ["Coordinates of k are in the reciprocal axes of the conventional cell."], "values": {"band_gap_eV": 5.71, "gap_type": "direct", "valence_top_at": "zone-boundary point k = (0, 0.5, 0)", "conduction_bottom_at": "zone-boundary point k = (0, 0.5, 0)", "least_direct_gap_eV": 5.71, "band_gap_with_spin_orbit_eV": 5.71}, "structure": {"cell": {"a": 7.258, "b": 6.451, "c": 12.794, "beta": 112.44}, "sites": [["Li", "2a", 0, 0.049, 0], ["Li", "2a", 0.3491, 0.1542, 0.245], ["Li", "2a", 0.4805, 0.3559, 0.4433], ["V", "2a", 0.8183, 0.4516, 0.681], ["O", "2a", 0.0376, 0.3172, 0.7367], ["O", "2a", 0.0799, 0.0545, 0.1635], ["O", "2a", 0.1856, 0.1802, 0.9461], ["O", "2a", 0.3153, 0.4299, 0.5246], ["O", "2a", 0.3724, 0.4539, 0.2859], ["O", "2a", 0.4507, 0.0636, 0.4051], ["O", "2a", 0.5297, 0.0683, 0.1801], ["O", "2a", 0.6355, 0.3424, 0.7191], ["O", "2a", 0.7383, 0.4512, 0.5364], ["O", "2a", 0.7519, 0.1989, 0.9327], ["O", "2a", 0.8589, 0.3004, 0.23], ["O", "2a", 0.9631, 0.2372, 0.4522], ["H", "2a", 0.0626, 0.0874, 0.6893], ["H", "2a", 0.1215, 0.2337, 0.8673], ["H", "2a", 0.1885, 0.3539, 0.5071], ["H", "2a", 0.2514, 0.303, 0.9896], ["H", "2a", 0.2505, 0.4593, 0.7644], ["H", "2a", 0.3594, 0.0181, 0.9298], ["H", "2a", 0.4091, 0.39, 0.6002], ["H", "2a", 0.4688, 0.4692, 0.763], ["H", "2a", 0.567, 0.0285, 0.9203], ["H", "2a", 0.5715, 0.0773, 0.6881], ["H", "2a", 0.6517, 0.15, 0.1946], ["H", "2a", 0.7168, 0.2483, 0.8542], ["H", "2a", 0.7455, 0.3255, 0.9757], ["H", "2a", 0.8764, 0.3191, 0.481], ["H", "2a", 0.9185, 0.2645, 0.3699], ["H", "2a", 0.9919, 0.1454, 0.1877]], "relaxed_in": "r²SCAN+rVV10", "starting_structure": "a calculated one from the Materials Project"}, "ground_state": {"method": "r²SCAN+rVV10", "program": "dft", "energy_above_hull_meV_per_atom": 2, "band_gap_eV": 4.44, "magnetic_order": "none"}, "notes_on_the_results": {"notes": ["Spin–orbit coupling doesn't change the gap in r²SCAN on this structure, and so is taken not to change HSE06's."]}, "run_times": {"this_property": ["HSE06 single point with band energies (64 atoms, 12 k-points, bands at 6 k-points): 70 s on 16 vCPUs (Intel Xeon).", "r²SCAN single point, 2 runs (64 atoms): 21 s (18 k-points) and 42 s (72 k-points) on 16 vCPUs (Intel Xeon).", "r²SCAN single point with band energies, 3 runs (64 atoms, 18 k-points): from 24 s (bands at 30 k-points) to 69 s (bands at 76 k-points) on 16 vCPUs (Intel Xeon), summing to 2.1 min.", "r²SCAN+SOC single point with band energies (64 atoms, 18 k-points, with a search for the band edges over many further k-points): 3.1 min on 16 vCPUs (Intel Xeon).", "Together these used 2.0 vCPU-hours.", "Of these, the runs added for a study of the band edges with spin–orbit coupling (methods run: r²SCAN, r²SCAN+SOC) used 1.7 vCPU-hours.", "A calculation may also rest on runs that weren't added for it."]}}